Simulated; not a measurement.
{"formula": "FeSbF4", "space_group": "C2/m", "property": "magnetic ordering temperature, exchange couplings and magnons", "method": {"name": "r²SCAN+U (U = 2.5 eV on Fe) fit to collinear orders' energies, with a classical Monte Carlo", "program": "The DFT code and UppASD 6.0.2", "known_error": "On oxides and fluorides with a U it was mostly too low, and came within a quarter of the measured ordering temperature for 7 of 9 in our first test but only 1 of 11 in a second, where it gave 0.1 to 2 times the measured one, and it was far too high for a ferromagnetic iodide."}, "notes": ["The couplings are from the energies of collinear orders, with the relaxed crystal held. 19 runs were made, in cells of up to 24 atoms. The k-meshes have 48 to 96 points.", "The Curie–Weiss temperature is much rougher than an ordering temperature, and can have the wrong sign where couplings compete.", "With the same couplings, quantum spins S would have mean-field and Curie–Weiss temperatures (S + 1)/S times as large as these classical ones.", "With a U the couplings and magnons may still be too strong. Classical spins order too low, which can hide that in the temperature.", "The values leave out spin–orbit coupling.", "The remaining notes are on the crystal's structure and ground state.", "In our tests on five chlorides and bromides, the gap in r²SCAN with a U was up to 1.5 eV too narrow. We have tested no fluoride, whose gap may be several eV too narrow.", "r²SCAN+U can choose the wrong magnetic order, or give one to a crystal that really has none."], "caution": "Some of these results are doubtful; see the notes after them.", "structure": {"cell": {"a": 14.043, "b": 4.568, "c": 7.25, "beta": 118.93}, "sites": [["Fe", "4i", 0.1068, 0, 0.2314], ["Sb", "4i", 0.2135, 0, 0.84], ["F", "4i", 0.0529, 0, 0.8972], ["F", "4i", 0.1141, 0, 0.5207], ["F", "4i", 0.2573, 0, 0.3095], ["F", "4i", 0.353, 0, 0.8096]], "relaxed_in": "r²SCAN+U (U = 2.5 eV on Fe)", "starting_structure": "a calculated one from the Alexandria database"}, "values": {"neel_temperature_K": null}, "ground_state": {"method": "r²SCAN+U", "program": "dft", "energy_above_hull_meV_per_atom": 281, "magnetic_order": "antiferromagnetic"}, "notes_on_the_results": {"notes": ["The fit is too poor for any of the figures below to be given as a value. Such a misfit comes from couplings of more than two spins, from orbitals that are filled differently in different orders, or from longer couplings than could be fitted.", "They are fitted to E = −Σ J e·e over pairs of unit vectors, so a positive J favours parallel spins. There are 7 couplings, out to 7.3 Å, which take in those of longer bonds. Of the couplings, 2 are too small to tell from none, and taken as none. The fit misses the energies by 0.29 meV per spin, where those energies span 4.8 meV per spin. The spins are Fe 4.0 μB, by the orders' net moments.", "The chief couplings in meV, each with the first atom's number of such neighbours and how their spins lie: Fe–Fe −1.56 (1 at 3.24 Å, opposed), +0.39 (2 at 4.57 Å, parallel), −0.69 (2 at 4.63 Å, opposed), −0.80 (2 at 6.76 Å, opposed), +0.37 (2 at 7.25 Å, parallel).", "All of one atom's couplings add up to: Fe +6.07 meV. In such a sum each counts as positive where it favours this order. In the model, parallel spins lie 4.5 meV per spin above this order, with the structure held.", "In the model this order is stable against every small turn, so no spiral, canting or other order lies lower.", "In a classical Monte Carlo (UppASD) it orders at 17 K, against 23 K in mean field. The Curie–Weiss temperature is −12 K for these classical spins.", "Magnons, by UppASD's linear spin-wave theory without anisotropy: their band is 3.8 meV wide, and long waves travel at 1.4 km/s in the fastest direction and 0.93 in the slowest.", "The remaining notes are on the crystal's structure and ground state.", "The crystal's relaxation moved far from the starting structure."]}, "run_times": {"this_property": ["r²SCAN+U single point, 2 runs (12 atoms, 96 k-points, spin-polarised): 32 s each on 4 vCPUs (AMD EPYC).", "r²SCAN+U single point, 17 runs (24 atoms, spin-polarised): from 12 s (54 k-points) to 49 s (48 k-points) on 16 vCPUs (AMD EPYC), summing to 5.8 min.", "UppASD, classical Heisenberg Monte Carlo temperature scan with the model's ground state and spin waves (2 spins and 9 couplings per cell, supercells of some thousands of spins): 24 s on 16 vCPUs (AMD EPYC).", "Together these used 1.7 vCPU-hours."]}}